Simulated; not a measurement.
{"formula": "RbTi2Br9", "space_group": "P2/c", "property": "point defect", "of": {"defect": "Al on Ti's site"}, "method": {"name": "DD-RSH-CAM supercell at one k-point, with the atoms held where r²SCAN+rVV10 left them after a search in PBEsol, and corrected for its size", "program": "VASP 6.6.1, with our DFT code for the band gap and the permittivities, and pydefect 0.10.1 for the correction", "known_error": "Four deep acceptors' levels were 0.4 to 1.2 eV deeper than measured."}, "notes": ["Charges from +1 to −1 were calculated, in a supercell of 48 atoms whose images lie 11.6 Å apart. There, at one mean-value k-point, away from Γ, VASP relaxed eight defect structures with PBEsol, and then, with r²SCAN+rVV10, the best at each charge that the defect held. A relaxation stops, often at its first step in the second functional, once it is predicted to gain under 4 meV more in the first or 8 meV in the second, and that gain is counted. One that runs out of steps may have up to 50 meV left. The size correction (after Kumagai and Oba) uses a static permittivity of 6.6 to 10.7 by axis.", "VASP then ran DD-RSH-CAM on three of the defect's structures and on the perfect cell, with the atoms held. Those are the states that were stable in r²SCAN or might become so, and the hybrid hasn't tested any other charge. The valence-band top is the perfect cell's highest level, moved by r²SCAN's step from its k-point to the true top, and the gap of 3.9 eV is DD-RSH-CAM's by our DFT code. DD-RSH-CAM's share of exact exchange falls from 100% at short range to 23% at long range, which is the inverse of the crystal's electronic permittivity, and is half way between at 0.4 Å. Where a band edge is made of d levels whose shell isn't full, DD-RSH-CAM's gap can be far too wide: by 1 to 3 eV in the monoxides from MnO to NiO (Liu et al., 2020, J. Phys.: Condens. Matter 32, 015502). In our tests it is 0.7 eV too wide in TiO₂, whose shell is empty, and in LiCoO₂, whose cobalt has no moment, it is 6.5 eV where HSE06 gives 4.2.", "Only the nearest neighbours are listed, so longer bonds may be left out.", "The remaining notes are on the crystal's structure and ground state.", "The gap of a halide in r²SCAN+rVV10 is typically 25 to 35% too narrow, by our tests."], "values": {"host_band_gap_eV": 3.9, "stable_charges": [0, -1], "further_charges_may_be_stable": true, "transition_levels": [{"charges": "0/-1", "above_valence_band_eV": 1.34, "below_conduction_band_eV": 2.55}]}, "structure": {"cell": {"a": 9.571, "b": 6.518, "c": 12.564, "beta": 113.09}, "sites": [["Rb", "2e", 0, 0.0856, 0.25], ["Ti", "4g", 0.3233, 0.245, 0.6321], ["Br", "2f", 0.5, 0.4571, 0.25], ["Br", "4g", 0.1067, 0.3985, 0.6534], ["Br", "4g", 0.2036, 0.0782, 0.0553], ["Br", "4g", 0.2944, 0.4022, 0.4541], ["Br", "4g", 0.4112, 0.0904, 0.8443]], "relaxed_in": "r²SCAN+rVV10", "starting_structure": "a guess, made by putting other elements into another crystal's structure, and relaxing or resizing it with learned potentials"}, "ground_state": {"method": "r²SCAN+rVV10", "program": "our DFT code", "energy_above_hull_meV_per_atom": 5, "magnetic_order": "none"}, "notes_on_the_results": {"notes": ["As the Fermi level rises through the gap, the defect's charge goes from 0 to −1. (0/−1) lies 1.34 eV above the valence-band top and 2.55 eV below the conduction-band bottom. No positive state was found to be stable in the gap (but no starting structure put a second hole into the first one's distortion).", "Counting from the valence-band top, the study from r²SCAN+rVV10's energies, in HSE06's gap of 2.7 eV, has (0/−1) at 1.23 eV. That puts (0/−1) 1.46 eV below HSE06's conduction-band bottom. That study's energy at a charge of 0 isn't plain r²SCAN's, whose self-interaction tends to spread a carrier. The trapped hole's energy is taken from its orbital, as calculated in the same structure without that carrier.", "At a charge of −1, it has 6 Br at 2.37 to 2.68 Å, where Ti had 6 Br at 2.38 to 2.66 Å. At a charge of 0, with one unpaired electron and 93% of the atoms' spin on two Br, it has 6 Br at 2.38 to 2.65 Å, where Ti had 6 Br at 2.38 to 2.66 Å, and lies 0.3 Å off the site.", "With self-interaction taken out, the study in r²SCAN traps a hole 1.23 eV from the valence-band top, at a charge of 0. Methods can differ by half an eV or more on such a carrier, even on one structure."]}, "run_times": {"this_property": ["Our DFT code, r²SCAN DFPT permittivity and Born charges with their ground state (24 atoms, 24 k-points, further k-points of its own for the field's response): 59 s on 16 vCPUs (Intel Xeon).", "Our DFT code, RPA@r²SCAN dielectric matrix at one q-point with its ground state (24 atoms, 2 k-points, 3,008 empty bands, 100 eV screening cutoff): 8.1 min on 16 vCPUs (Intel Xeon).", "Our DFT code, DD-RSH-CAM single point (24 atoms, 12 k-points): 3.7 min on 32 vCPUs (Intel Xeon).", "Our DFT code, DD-RSH-CAM's screened stand-in single point with band energies (24 atoms, 12 k-points, bands at 3 k-points): 3.7 min on 32 vCPUs (Intel Xeon).", "Our DFT code, r²SCAN single point (24 atoms, 12 k-points): 10 s on 4 vCPUs (Intel Xeon).", "Our DFT code, r²SCAN single point (24 atoms, 60 k-points): 14 s on 16 vCPUs (Intel Xeon).", "Our DFT code, r²SCAN single point with band energies, 4 runs (24 atoms): from 10 s (45 k-points, bands at 4 k-points) to 16 s (12 k-points, bands at 55 k-points) on 16 vCPUs, summing to 54 s.", "Our DFT code, HSE06 single point with band energies (24 atoms, 12 k-points, bands at 3 k-points): 2.4 min on 32 vCPUs (Intel Xeon).", "Our DFT code, r²SCAN DFPT Γ-point phonons, permittivity and Born charges with their ground state (24 atoms, 24 k-points, further k-points of its own for the field's response): 94 s on 16 vCPUs (AMD EPYC).", "pydefect, finite-size charge corrections, 18 runs: 2 to 4 s each on 4 vCPUs, summing to 44 s.", "Its runs, timed or not, include those on the perfect crystal, and the semilocal search for the defect's structures."]}}